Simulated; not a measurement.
{"formula": "BaSnF4", "space_group": "P4/nmm", "property": "band gap", "method": {"name": "HSE06, without phonons or spin–orbit coupling, but for the values that name the coupling", "program": "dft", "known_error": "In our tests on ten ionic halides to which it gave 4 to 6 eV, HSE06 was 1.1 to 2.6 eV narrower than the measured band gap."}, "notes": ["HSE06's band edges were sought on its k-mesh, at points where the ground state's bands lie at or near their edges, and where its own levels pointed to a narrower gap. So a place that symmetry doesn't fix is usually taken from those bands, and is only rough.", "The change that spin–orbit coupling makes to the gap is from HSE06 made self-consistent with it.", "Coordinates of k are in the reciprocal axes of the conventional cell."], "structure": {"origin_choice": 2, "cell": {"a": 4.307, "c": 10.823}, "sites": [["Ba", "2c", 0.25, 0.25, 0.1367], ["Sn", "2c", 0.25, 0.25, 0.6199], ["F", "2a", 0.75, 0.25, 0], ["F", "2c", 0.25, 0.25, 0.8116], ["F", "4f", 0.75, 0.25, 0.3186]], "relaxed_in": "r²SCAN+rVV10", "starting_structure": "a calculated one from the Materials Project"}, "values": {"band_gap_eV": 4.4, "gap_type": "indirect", "valence_top_at": "near k = (0.26, 0.26, 0)", "conduction_bottom_at": "M", "least_direct_gap_eV": 4.51, "least_direct_gap_at": "M", "band_gap_with_spin_orbit_eV": 4.39, "least_direct_gap_with_spin_orbit_eV": 4.5}, "ground_state": {"method": "r²SCAN+rVV10", "program": "dft", "energy_above_hull_meV_per_atom": 0, "band_gap_eV": 3.79, "band_gap_with_spin_orbit_eV": 3.77, "magnetic_order": "none"}, "run_times": {"this_property": ["HSE06 single point with band energies, 2 runs (12 atoms): 18 s (16 k-points, bands at 2 k-points) and 23 s (36 k-points, bands at 3 k-points) on 16 vCPUs.", "HSE06+SOC single point with band energies (12 atoms, 16 k-points, bands at 2 k-points): 2.0 min on 16 vCPUs (Intel Xeon).", "Together these used 43 vCPU-minutes."]}}